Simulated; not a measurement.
{"formula": "SrPt4P6", "space_group": "C2/c", "property": "vacancy", "of": {"defect": "P vacancy", "site": ["P", "8f", 0.1094, 0.4794, 0.6947], "charge": 0}, "method": {"name": "r²SCAN supercell, relaxed in a fixed cell", "program": "dft", "known_error": "In 25 pure metals the vacancy's energy was 0.3 eV from the measured one on average and up to 1.1 eV off, and five vacancies other than O's in compounds with a gap were 0.2 to 1.1 eV too low; no alloy or metallic compound was checked, and of magnetic compounds only two oxides, whose O vacancies were 0.3 and 0.9 eV too high."}, "notes": ["It is in a supercell of 88 atoms that repeats every 11.5 Å.", "In the compound the chemical potential of P is at most its element's, and wherever it is lower, the vacancy costs less by as much.", "Only the neutral defect was calculated, though in a crystal with a gap a charged one may cost less.", "An element's sites are numbered in the order in which the structure lists them.", "The values leave out spin–orbit coupling."], "structure": {"cell": {"a": 8.299, "b": 8.016, "c": 11.497, "beta": 90.66}, "sites": [["Sr", "4e", 0, 0.0994, 0.25], ["Pt", "4a", 0, 0, 0], ["Pt", "4b", 0, 0.5, 0], ["Pt", "8f", 0.2148, 0.2076, 0.7502], ["P", "8f", 0.1094, 0.4794, 0.6947], ["P", "8f", 0.1376, 0.2461, 0.9488], ["P", "8f", 0.2493, 0.365, 0.447]], "relaxed_in": "r²SCAN", "starting_structure": "a calculated one from the Materials Project"}, "values": {"formation_energy_with_its_atom_put_in_its_element_eV": 4.01, "the_same_with_no_atom_moved_eV": 4.36, "element_as": "black P (space group Cmce; measured enthalpies usually start from red P or else from white P, which lies higher)", "change_of_net_moment_muB": 1.0}, "ground_state": {"method": "r²SCAN", "program": "dft", "energy_above_hull_meV_per_atom": 0, "magnetic_order": "none"}, "notes_on_the_results": {"notes": ["Of the sites that DFT relaxed, the cheapest is P1.", "Relaxing moves the nearest atoms: 1 P by 0.20 Å inwards; 3 Pt by 0.06 to 0.20 Å outwards.", "The crystal's gap in r²SCAN is 0.53 eV, and the vacancy leaves 1.0 electrons in it, about 0.3 eV above the valence band (from 0.2 to 0.6 eV in this cell).", "A learned potential (PET-OMat) gave DFT its first guesses. It also pushed the atoms around this vacancy to look for other minima, and the lowest that it reached in that way led DFT to a higher form. Also relaxed: P1 from a pushed guess, 0.11 eV higher (its largest move is P's 1.23 Å, its shortest new contact is P–Pt at 2.43 Å and its highest filled level lies about 0.3 eV above the valence band); P2, 0.18 eV higher (its largest move is P's 0.28 Å and its highest filled level lies about 0.5 eV above the valence band); P3, 0.32 eV higher (its largest move is P's 0.23 Å and its highest filled level lies about 0.5 eV above the valence band).", "The remaining notes are on the crystal's structure and ground state.", "At its size, the gap in r²SCAN is typically 20 to 40% too narrow, by our tests, and can be under half the real one."]}, "run_times": {"this_property": ["The learned potential PET-OMat, relaxations of a supercell with a vacancy (87 atoms, 3 defect positions): 70 s on 16 vCPUs (AMD EPYC).", "r²SCAN relaxation in a fixed cell, 7 runs (9 k-points): from 45 s (88 atoms, 5 steps) to 5.4 min (87 atoms, spin-polarised, 6 steps) on 16 vCPUs, summing to 17 min.", "r²SCAN single point, 13 runs (87 atoms): from 53 s (9 k-points) to 11 min (32 k-points, spin-polarised) on 16 vCPUs, summing to 40 min.", "r²SCAN single point (22 atoms, 36 k-points): 30 s on 4 vCPUs (Intel Xeon).", "Together these used 15 vCPU-hours.", "Its runs, timed or not, include those on the perfect crystal, but not any shared ones behind its element's energy."]}}